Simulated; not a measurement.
{"formula": "Mg5ZnO6", "space_group": "C2/m", "property": "point defect", "of": {"defect": "F on O's site", "site": ["O", "8j", 0.2472, 0.1687, 0.2479]}, "method": {"name": "r²SCAN supercell at one k-point, searched from several starting structures in PBEsol, corrected for its size, and set against HSE06's band edges", "program": "VASP 6.6.1, with our DFT code for the band edges and the permittivity, and pydefect 0.10.1 for the correction"}, "notes": ["Charges from +1 to −1 were calculated, in a supercell of 96 atoms whose images lie 10.3 Å apart. There, at one mean-value k-point, away from Γ, VASP relaxed twelve defect structures with PBEsol, and then, with r²SCAN, the best at each charge that the defect held. A relaxation stops, often at its first step in the second functional, once it is predicted to gain under 4 meV more in the first or 8 meV in the second, and that gain is counted. One that runs out of steps may have up to 50 meV left. The size correction (after Kumagai and Oba) uses a static permittivity of 11.3 to 11.4 by axis. Of two sites it is on the one that is lowest at a charge of +1, by 0.06 eV in PBEsol. Its other charges were started only there, and on another site its levels may differ.", "The remaining notes are on the crystal's structure and ground state.", "The gap in r²SCAN is typically 20 to 30% too narrow, by our tests."], "caution": "Some of these results are doubtful; see the notes after them.", "structure": {"cell": {"a": 5.164, "b": 8.94, "c": 5.163, "beta": 109.51}, "sites": [["Mg", "2a", 0, 0, 0], ["Mg", "4g", 0, 0.3346, 0], ["Mg", "4h", 0, 0.1669, 0.5], ["Zn", "2d", 0, 0.5, 0.5], ["O", "4i", 0.2467, 0, 0.7535], ["O", "8j", 0.2472, 0.1687, 0.2479]], "relaxed_in": "r²SCAN", "starting_structure": "a calculated one from the Alexandria database"}, "values": {"host_band_gap_eV": 5.5, "stable_charges": [1, 0], "further_charges_may_be_stable": true, "transition_levels": [{"charges": "+1/0", "above_valence_band_eV": null, "below_conduction_band_eV": null}], "formation_energy_with_fermi_level_at_valence_band_top_eV": {"+1": -2.27, "0": null, "-1": 8.98}, "formation_energy_with_fermi_level_in_mid_gap_eV": 0.48, "growth_for_these_energies": {"favours_the_defect": "most", "chemical_potentials_from_elements_at_0_K_eV": {"F": -4.42, "O": -3.27}, "in_equilibrium_with": ["the phases into which the crystal would decompose, in its place", "elemental Zn", "solid MgO from the Materials Project", "solid ZnO from the Materials Project", "solid MgF₂ from the Materials Project"]}, "unpaired_electrons": {"+1": 0, "0": 1}}, "ground_state": {"method": "r²SCAN", "program": "our DFT code", "energy_above_hull_meV_per_atom": 15, "magnetic_order": "none"}, "notes_on_the_results": {"notes": ["Aligned by the mean electrostatic potential, HSE06's valence-band top lies 0.93 eV below r²SCAN's, and its conduction-band bottom 0.13 eV above r²SCAN's, whose gap is 4.44 eV with the supercell's settings. Unless it is said below, a deep level stays put while those edges move, so its depth changes by that edge's shift.", "It isn't known whether the defect can turn negative.", "At a charge of +1, it has 5 Mg at 2.11 to 2.22 Å and 1 Zn at 2.37 Å, where O had 5 Mg at 2.10 Å and 1 Zn at 2.13 Å. At a charge of 0 the defect has the localised electron. 40% of its orbital is on one Zn, with 34% in all on four O and 6% on one F nearby. The Zn's 5 bonds to O, of 2.01 to 2.12 Å, lengthen by between 0.07 and 0.14 Å. Farther out, one F at 2.37 Å moves most, by 0.25 Å.", "These energies put the crystal 15 meV per atom above its competing phases of other formulas, which is within the functional's error, so it is taken as level with them, which narrows the chemical potentials' range or fixes them.", "The following capture's numbers are only for information, and aren't settled, since the energy of one of its two charges isn't. At a charge of 0 the defect can capture a hole from the valence-band top, which frees 4.93 eV. The atoms then move, by 2.0 amu^½ Å in mass-weighted distance, and give 1.58 eV to phonons, so the emission peaks at 3.34 eV. Of that relaxation, 0.44 eV is the correction for the cell's size, mostly for the ions' polarisation beyond it. The motion and its forces are only those within the cell. By the forces that set off that motion, the phonons' mean energy is 64 meV, and so the Huang–Rhys factor is 25. That makes the band 0.75 eV wide at half its height in the cold, and 0.82 eV at 300 K. The two states' parabolas cross 1.8 eV up, which is the classical barrier to capture without light. Any error in HSE06's gap passes into these energies.", "At a charge of 0 the electron is loosely trapped. In our tests such ones came out up to 1.1 eV deeper than in HSE06, so that charge's energy and levels aren't settled.", "These numbers aren't settled, and are only for information. With the Fermi level at the valence-band top, the formation energy came out at 2.65 eV at a charge of 0. A localised carrier's energy is from an orbital of the distorted cell without it, and moves with its band edge from r²SCAN to HSE06. Counted from the valence-band top, the runs put the level (+1/0) at 4.93 eV.", "F₂ and O₂ are taken as no richer than at 1000 K and 1 bar, and all else is at 0 K. With the Fermi level less than 2.27 eV above the valence-band top its energy is below zero, so it would form until it had pushed the Fermi level back.", "Only the nearest neighbours are listed, so longer bonds may be left out. HSE06 often makes so wide a gap too narrow, by a few tenths of an eV or, in the widest, by over 2 eV, so levels may lie further from one edge or both than is given, and one just inside the true gap may be missed. The edges' error also passes into the formation energies of charged states, and of those with a shallow or localised carrier."], "on_the_method": {"known_error": "Twenty donors' levels were 0.15 eV from measured ones on average, but the seven deeper than 0.1 eV were 0.4 off and the worst 1.4; formation energies were 0.5 eV off for Schottky and Frenkel pairs, nearly all in halides, and a like calculation of neutral oxygen vacancies was 0.8 eV off."}}, "run_times": {"this_property": ["Our DFT code, r²SCAN single point (12 atoms, 84 k-points): 6 s on 4 vCPUs (AMD EPYC).", "Our DFT code, HSE06 single point with band energies (12 atoms, 60 k-points, bands at 2 k-points): 35 s on 16 vCPUs (AMD EPYC).", "Our DFT code, r²SCAN single point with band energies (12 atoms, 192 k-points, bands at 4 k-points): 11 s on 4 vCPUs (AMD EPYC).", "Our DFT code, r²SCAN DFPT Γ-point phonons, permittivity and Born charges with their ground state (12 atoms, 84 k-points, further k-points of its own for the field's response): 22 s on 16 vCPUs (AMD EPYC).", "pydefect, finite-size charge corrections, 15 runs: 2 to 3 s each on 4 vCPUs (Intel Xeon), summing to 31 s.", "Its runs, timed or not, include those on the perfect crystal, and any on an element, but not those behind its hull of competing phases."]}}